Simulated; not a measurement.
{"formula": "NaTcCl4", "space_group": "P-1", "property": "magnetic ground state among collinear orders", "method": {"name": "r²SCAN+rVV10", "program": "dft", "known_error": "On insulators without a U in our tests, it told rightly whether a magnet has a net moment or is an antiferromagnet in 124 of 135, missed measured ordered moments by 0.4 μB on average, and gave an order to 9 of 22 that really have none. Its competing phases and elements may have used any of our builds. Put on one zero, their energies agreed within 0.13 meV per atom in nine of ten, but about one magnetic run in fifty ended in another state."}, "notes": ["The moments are spins alone, and a site's is that within a sphere whose radius is about 0.4 of its atom's shortest bond. That holds only a third to three quarters of a 4d or 5d ion's spin.", "A label such as Cl3 counts that element's sites, in the structure's order.", "Without a U, the gap in r²SCAN+rVV10 of a compound with moments on an open d shell can be several times too narrow."], "caution": "Some of these results are doubtful; see the notes after them.", "structure": {"cell": {"a": 7.585, "b": 7.054, "c": 7.891, "alpha": 77.41, "beta": 49.21, "gamma": 62.13}, "sites": [["Na", "2i", 0.0358, 0.2334, 0.494], ["Tc", "2i", 0.4962, 0.6544, 0.5035], ["Cl", "2i", 0.0577, 0.8855, 0.7656], ["Cl", "2i", 0.068, 0.4174, 0.7547], ["Cl", "2i", 0.4616, 0.8194, 0.2303], ["Cl", "2i", 0.4733, 0.3509, 0.2209]], "relaxed_in": "r²SCAN+rVV10", "starting_structure": "a calculated one from the Alexandria database"}, "values": {"magnetic_order": "antiferromagnetic", "kind_of_order_is_decided_in_this_method": true, "net_moment_μB_per_formula_unit": 0.0, "site_moments_μB": {"Tc": [0.87, -0.87], "Cl3": [0.04, -0.04], "Cl4": [0.04, -0.04], "Cl1": [0.04, -0.04], "Cl2": [0.03, -0.03]}, "list_of_orders": [{"order": "spins opposed in all of the Tc–Tc pairs at 2.17 Å, all at 4.88 Å, none at 6.24 Å and all at 6.82 Å", "energy_meV_per_magnetic_atom": -111}, {"order": "the ground state's order (spins opposed in all of the Tc–Tc pairs at 2.17 Å, all at 4.88 Å, all at 6.24 Å and all at 6.82 Å)", "energy_meV_per_magnetic_atom": -111}, {"order": "spins opposed in all of the Tc–Tc pairs at 2.17 Å, none at 4.88 Å, none at 6.24 Å and all at 6.82 Å", "energy_meV_per_magnetic_atom": -108}, {"order": "spins opposed in all of the Tc–Tc pairs at 2.17 Å, none at 4.88 Å, none at 6.24 Å and none at 6.82 Å", "energy_meV_per_magnetic_atom": -108}, {"order": "parallel spins (0.6 μB on Tc)", "energy_meV_per_magnetic_atom": 0}]}, "ground_state": {"method": "r²SCAN+rVV10", "program": "dft", "energy_above_hull_meV_per_atom": 45}, "notes_on_the_results": {"notes": ["By their coarse meshes of k-points, the list's energies can be several meV off.", "The crystal's relaxation moved far from the starting structure.", "Spins are opposed in all of the Tc–Tc pairs at 2.16 Å. The spins form alternating (010) layers, 1.9 to 4.3 Å apart.", "This is the lowest state found from 23 collinear starts. The list's distances and energies, per Tc, are from rougher runs with fewer k-points, on the structure relaxed from parallel spins. With the two compared states relaxed and with the full k-points, this state lies 111 meV per Tc below parallel spins. The order that is lowest in the list has no final run to set against this one, so the pattern of the opposed spins is in doubt. The list leaves out further states, from −108 up."]}}